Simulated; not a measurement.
{"material": "amorphous Ge₂₂Se₅₃Te₂₅", "family": "infrared chalcogenide glasses", "design": {"base": "Se", "second": "Ge", "second_percent": 22, "third": "Te", "third_percent": 25, "fourth": null, "fourth_percent": 0}, "nominal_atomic_percent": {"Ge": 22.0, "Se": 53.0, "Te": 25.0}, "method": "One cell of this glass, which learned potentials quenched from the melt and DFT then relaxed. One cell's values scatter about the glass's. The melts were cooled under a load, which was chosen to bring six trial glasses near their measured densities. So fast a quench leaves more disorder than a real glass has, and the composition may really crystallise or unmix. The cells were relaxed in r²SCAN+rVV10 at one k-point, without spin, first by VASP and then more tightly by our DFT code, which moved this cell's atoms by up to 1.19 Å. The density, the neighbours, the spectrum and HSE06's levels are our DFT code's, of the cells as it left them. The moduli, the formation energy and any dielectric constant are VASP's, of the cells as VASP had left them. A cell counts as relaxed if no force is over 0.15 eV/Å. A learned potential proposes how the ions follow a strain or a field, and directions in which it slides are pinned. That can leave one cell's modulus a fifth too high. The moduli are Voigt's averages, an upper bound. Neighbours are counted within 0.4 Å of the sum of their covalent radii but not across four-membered rings, and their means are over the atoms. The mean bond length averages each kind of bond's median. The formation energy is from the elements' crystals and molecules, whose runs had their own cutoff and k-meshes, with no correction. The electrons' responses are plain r²SCAN's. The spectrum is our DFT code's, of independent electrons on a 2×2×2 mesh, with the empty bands raised by HSE06's shift. Tauc's line is fitted where α is 100,000 to 400,000 per cm. The index is at 1550 nm, from that spectrum alone. The index leaves out the defects' absorption, below the Tauc gap or under 0.25 eV in r²SCAN. From that cut up to the foot of the range of Tauc's fit, or to 0.2 eV above the cut if that is higher, ε₂ is capped by a curve of Tauc's form, (1 − cut/E)², which is scaled to meet the spectrum there, so that ε₂ falls to zero with no step. That shape is a choice. The cut, and the share of ε₂ that the cap keeps, are the whole glass's. A nearly gapless cell's index can be a fifth from the others'. In plain r²SCAN this cell's gap is 0.26 eV at Γ, but 0.17 eV on the spectrum's mesh, so a gap at Γ overstates its band gap.", "check_against_measurements": {"summary": "Against measurements on chalcogenide films and glasses, this method's mean error, and its root-mean-square error in a change, were: density 3% low and 4% (32 cases, and 1 with no value); Young's modulus 14% low and 20% (32 cases); index 7% high and 11% (18 cases); dielectric constant κ 4% high and 24% (8 cases, and 2 with no value); Tauc gap 22% low and 29% (27 cases). Over amorphous materials of all sorts, they were 1% high and 2% for 50 bond lengths, and 1% high and 13% for 53 coordination numbers. Between like materials the Tauc gap did no better than predicting no change. There were too few cases to judge dielectric constant κ. No formation energy or thermal conductivity was compared. The check didn't have the cap on the spectrum, or our DFT code's relaxation, spectra and levels, so the errors with those are untested.", "properties": {"density": {"bar": "met", "least_change_taken_as_resolved": "10%"}, "Young's modulus": {"bar": "missed, with an error in a change of 20%, against a bar of 13% and 44% for predicting no change", "least_change_taken_as_resolved": "22%"}, "refractive index": {"bar": "missed, with an error in a change of 11%, against a bar of 3.5% and 22% for predicting no change", "least_change_taken_as_resolved": "13%"}, "mean bond length": {"bar": "missed, with an error in a change of 2.7% among films, against a bar of 2% and 22% for predicting no change", "least_change_taken_as_resolved": "4%"}, "mean coordination number": {"bar": "missed, with an error in a change of 13% (15% among films), against a bar of 10% and 69% for predicting no change", "least_change_taken_as_resolved": "17%"}}, "failed": {"Tauc gap, between like materials": "an error in a change of 29%, against a bar of 9% and 24% for predicting no change"}}, "atoms_in_the_cell": {"Ge": 22, "Se": 53, "Te": 25}, "density_g_per_cm3": 4.656, "youngs_modulus_gpa": null, "mean_coordination": 2.46, "mean_bond_length_angstrom": 2.466, "formation_energy_ev_per_atom": -0.091, "refractive_index": 2.852, "tauc_gap_ev": 1.351, "bulk_modulus_gpa": null, "shear_modulus_gpa": null, "hse06_gap_between_levels_at_gamma_ev": 0.432, "failures": ["It gave no response to a field. As VASP had left it, its gap in r²SCAN is under 0.25 eV, which is too narrow for a finite field."], "structure_from_the_learned_potential": {"cubic_cell_side_angstrom": 14.705, "positions_angstrom": {"Ge": [[2.564, 8.404, 11.444], [3.092, 2.735, 6.705], [0.364, 10.877, 6.202], [10.034, 6.783, 7.251], [2.978, 8.75, 5.293], [1.311, 11.474, 13.196], [6.795, 12.006, 9.043], [2.006, 13.156, 1.452], [3.586, 5.3, 9.61], [7.401, 3.727, 0.409], [8.485, 0.457, 1.776], [6.03, 3.308, 11.76], [4.48, 11.271, 3.257], [13.755, 13.543, 3.723], [3.146, 3.705, 3.268], [9.388, 13.194, 10.362], [13.138, 3.99, 11.939], [8.078, 1.708, 9.154], [4.966, 8.55, 8.549], [7.402, 11.821, 3.216], [11.234, 6.506, 10.644], [8.346, 0.905, 13.086]], "Se": [[8.59, 13.753, 14.521], [2.735, 10.867, 6.328], [0.542, 9.584, 11.989], [5.142, 4.353, 4.427], [13.146, 6.793, 9.245], [12.644, 10.691, 0.644], [10.912, 4.231, 11.194], [5.351, 2.582, 6.015], [6.617, 1.924, 1.738], [3.386, 12.424, 12.485], [3.947, 8.329, 13.359], [1.536, 10.929, 0.778], [14.424, 12.343, 7.907], [8.387, 5.368, 1.793], [7.698, 3.918, 10.26], [8.63, 13.241, 8.097], [3.612, 2.39, 1.267], [2.528, 5.553, 0.046], [3.139, 9.697, 9.533], [3.031, 13.122, 3.565], [14.317, 8.803, 7.014], [5.91, 11.539, 1.391], [13.877, 6.033, 12.899], [1.792, 6.231, 10.873], [9.281, 2.906, 13.932], [14.394, 13.178, 12.931], [10.149, 2.667, 8.184], [1.778, 2.46, 4.736], [5.811, 4.716, 13.657], [6.011, 11.26, 5.051], [6.088, 1.01, 12.394], [3.561, 9.086, 3.01], [7.716, 14.1, 3.752], [0.099, 14.533, 1.809], [11.463, 4.648, 1.375], [14.042, 0.026, 5.817], [7.388, 12.345, 11.354], [2.033, 3.28, 14.449], [2.454, 4.874, 7.539], [9.35, 10.537, 3.16], [9.323, 7.257, 9.502], [8.251, 5.86, 6.041], [13.12, 2.221, 13.597], [5.605, 6.549, 9.7], [3.835, 3.214, 10.771], [11.378, 12.085, 10.847], [4.741, 7.618, 6.362], [10.507, 8.85, 6.221], [9.736, 0.764, 11.105], [14.255, 11.213, 3.977], [4.729, 12.815, 8.34], [2.421, 0.841, 7.977], [7.043, 9.753, 8.337]], "Te": [[13.814, 3.555, 0.916], [10.521, 10.489, 13.918], [10.289, 1.975, 5.671], [0.95, 14.228, 10.933], [13.468, 0.798, 9.839], [4.572, 0.538, 9.343], [10.892, 1.304, 2.338], [13.549, 8.332, 1.036], [3.437, 14.293, 14.287], [5.942, 9.695, 12.482], [12.0, 8.19, 3.367], [12.254, 5.384, 7.347], [8.745, 9.007, 0.753], [11.067, 10.39, 8.801], [11.954, 12.409, 7.18], [7.997, 7.963, 12.894], [8.369, 8.073, 4.526], [12.983, 2.29, 5.248], [11.202, 13.416, 3.297], [0.683, 7.504, 5.119], [6.496, 7.021, 2.47], [12.098, 5.463, 3.707], [1.699, 5.741, 2.443], [11.818, 7.627, 12.943], [14.569, 3.301, 9.869]]}}, "structure_relaxed_by_dft": {"cubic_cell_side_angstrom": 14.736, "positions_angstrom": {"Ge": [[2.94, 8.581, 11.472], [2.979, 2.779, 6.819], [0.4, 10.966, 6.454], [10.102, 6.79, 7.181], [2.825, 8.755, 5.302], [1.44, 11.593, 13.264], [6.686, 12.11, 8.392], [1.941, 13.244, 1.564], [3.68, 5.37, 9.597], [7.539, 3.738, 0.331], [8.424, 0.364, 1.769], [6.048, 3.324, 11.749], [4.315, 11.15, 3.178], [13.791, 13.556, 3.939], [3.162, 3.765, 3.434], [8.927, 13.01, 10.287], [13.257, 4.065, 12.016], [8.021, 1.594, 9.124], [5.068, 8.571, 8.418], [7.265, 11.743, 3.133], [11.284, 6.358, 10.577], [8.231, 0.796, 13.075]], "Se": [[8.347, 13.693, 14.541], [2.774, 10.868, 6.36], [0.874, 9.632, 12.061], [5.157, 4.3, 4.6], [13.199, 6.666, 9.21], [12.561, 10.772, 1.501], [11.011, 4.113, 11.256], [5.277, 2.569, 6.286], [6.764, 2.068, 1.85], [3.533, 12.583, 12.756], [4.466, 8.596, 13.299], [1.519, 11.032, 0.82], [14.564, 12.366, 8.248], [8.662, 5.534, 1.414], [7.76, 3.797, 10.238], [8.825, 13.128, 7.909], [3.665, 2.669, 1.314], [2.647, 5.978, 0.407], [3.445, 9.883, 9.548], [3.036, 13.092, 3.639], [14.412, 8.903, 7.302], [5.768, 11.395, 1.312], [13.991, 6.212, 12.782], [2.013, 6.464, 10.895], [9.327, 2.735, 13.869], [14.447, 13.173, 12.969], [10.067, 2.566, 8.155], [1.744, 2.462, 4.799], [5.914, 4.755, 13.648], [5.908, 10.989, 4.93], [5.969, 1.068, 12.51], [3.31, 9.008, 2.979], [7.535, 14.031, 3.696], [0.055, 14.61, 2.029], [11.408, 4.185, 1.578], [14.059, 0.033, 5.993], [6.594, 12.742, 10.695], [2.127, 3.76, 14.604], [2.382, 4.935, 7.618], [9.268, 10.59, 3.17], [9.384, 7.187, 9.443], [8.327, 5.806, 5.979], [13.453, 2.332, 13.696], [5.747, 6.571, 9.559], [3.899, 3.274, 10.727], [10.389, 11.396, 11.15], [4.596, 7.558, 6.316], [10.552, 8.898, 6.18], [9.588, 0.469, 11.079], [14.274, 11.233, 4.241], [5.16, 13.361, 7.101], [2.348, 0.864, 8.091], [7.126, 9.79, 8.098]], "Te": [[13.947, 3.757, 0.981], [11.0, 10.861, 14.238], [10.212, 1.797, 5.682], [0.975, 14.366, 11.062], [13.527, 0.895, 9.964], [4.788, 0.543, 8.82], [10.882, 1.091, 2.348], [13.475, 8.365, 1.342], [3.278, 14.521, 14.448], [6.53, 9.612, 12.18], [11.29, 7.905, 3.026], [12.264, 5.331, 7.268], [8.939, 9.281, 0.522], [11.045, 10.195, 8.837], [12.055, 12.449, 7.63], [8.485, 7.814, 12.869], [8.282, 8.005, 4.469], [12.892, 2.214, 5.316], [11.242, 13.299, 3.483], [0.465, 7.617, 5.266], [6.711, 6.997, 2.301], [11.947, 5.313, 3.801], [1.682, 5.829, 2.77], [11.833, 7.632, 12.747], [14.653, 3.37, 9.935]]}}, "structure_as_vasp_had_left_it": {"cubic_cell_side_angstrom": 14.75, "positions_angstrom": {"Ge": [[2.69, 8.419, 11.497], [3.115, 2.71, 6.781], [0.385, 10.92, 6.305], [10.099, 6.821, 7.177], [2.927, 8.728, 5.263], [1.332, 11.477, 13.257], [6.658, 12.062, 8.903], [2.009, 13.161, 1.484], [3.612, 5.312, 9.638], [7.584, 3.838, 0.341], [8.538, 0.472, 1.778], [6.077, 3.37, 11.791], [4.452, 11.2, 3.237], [13.866, 13.578, 3.805], [3.267, 3.656, 3.35], [9.209, 13.173, 10.338], [13.194, 4.059, 12.03], [8.048, 1.681, 9.106], [4.947, 8.568, 8.543], [7.37, 11.838, 3.207], [11.282, 6.43, 10.558], [8.339, 0.907, 13.099]], "Se": [[8.47, 13.811, 14.564], [2.765, 10.823, 6.333], [0.647, 9.539, 12.077], [5.237, 4.286, 4.576], [13.2, 6.746, 9.196], [12.58, 10.783, 1.358], [10.973, 4.181, 11.217], [5.394, 2.516, 6.143], [6.869, 2.167, 1.9], [3.402, 12.443, 12.57], [4.182, 8.269, 13.336], [1.565, 10.933, 0.796], [14.516, 12.34, 8.077], [8.659, 5.677, 1.385], [7.726, 3.892, 10.229], [8.615, 13.176, 8.026], [3.773, 2.488, 1.265], [2.586, 5.677, 0.208], [3.188, 9.758, 9.596], [3.084, 13.105, 3.576], [14.363, 8.824, 7.043], [5.9, 11.471, 1.373], [13.906, 6.188, 12.886], [1.821, 6.285, 10.872], [9.391, 2.863, 13.903], [14.374, 13.103, 13.055], [10.125, 2.67, 8.156], [1.847, 2.402, 4.774], [5.942, 4.826, 13.669], [5.99, 11.206, 5.037], [6.051, 1.127, 12.593], [3.555, 9.007, 2.979], [7.678, 14.137, 3.712], [0.161, 14.602, 1.904], [11.429, 4.296, 1.567], [14.125, 0.023, 5.877], [7.08, 12.563, 11.22], [2.08, 3.415, 14.614], [2.459, 4.851, 7.581], [9.34, 10.616, 3.198], [9.37, 7.234, 9.431], [8.371, 5.816, 5.921], [13.304, 2.295, 13.695], [5.636, 6.578, 9.693], [3.857, 3.26, 10.874], [11.047, 11.866, 10.946], [4.66, 7.573, 6.387], [10.494, 8.923, 6.154], [9.687, 0.678, 11.089], [14.371, 11.249, 4.066], [4.672, 12.973, 8.118], [2.381, 0.868, 8.098], [7.015, 9.784, 8.349]], "Te": [[13.927, 3.644, 0.982], [10.936, 10.918, 14.185], [10.294, 1.871, 5.691], [0.799, 14.235, 11.046], [13.437, 0.873, 9.957], [4.52, 0.52, 9.429], [10.993, 1.202, 2.342], [13.396, 8.338, 1.181], [3.35, 14.354, 14.321], [6.039, 9.835, 12.493], [11.313, 7.966, 3.014], [12.3, 5.409, 7.237], [8.894, 9.36, 0.489], [11.1, 10.361, 8.767], [12.063, 12.481, 7.297], [8.289, 8.265, 12.677], [8.296, 8.071, 4.485], [12.982, 2.266, 5.327], [11.314, 13.354, 3.338], [0.573, 7.595, 5.04], [6.645, 7.034, 2.318], [12.009, 5.385, 3.808], [1.787, 5.714, 2.639], [11.845, 7.737, 12.721], [14.649, 3.322, 9.994]]}}, "notes_on_the_results": {"why_null": "Values of youngs_modulus_gpa, bulk_modulus_gpa and shear_modulus_gpa that aren't known to be sound are left out."}, "run_times": ["melt and quench on a learned NEP in LAMMPS, and an anneal on PET-MAD-S 1.6, 6 runs (100 atoms): 656 to 693 s each on 4 vCPUs (Intel Xeon).", "r²SCAN+rVV10 relaxation in our DFT code, 6 runs (100 atoms): 96 to 296 s each on 8 vCPUs (AMD EPYC).", "r²SCAN optical spectrum and HSE06 levels in our DFT code, 6 runs (100 atoms): 128 to 218 s each on 16 vCPUs (AMD EPYC, Intel Xeon)."]}